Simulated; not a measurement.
{"formula": "C26H24Cl2CoN8O10S2", "space_group": "P-1", "property": "orbital make-up of the electronic states", "method": {"name": "r²SCAN+rVV10, with Löwdin's projections of the states", "program": "our DFT code", "known_error": "In our tests on 61 crystals, our DFT code and VASP agreed within 0.05 eV on a centre and 1 point on a share nine times in ten, but another choice of orbitals often changes a share by 10 to 60% of itself, and typically moves a centre by 0.1 eV, or by 0.3 for an early metal's d and 0.7 for a metal's p."}, "notes": ["Our DFT code projects the states on free atoms' orbitals, made orthogonal by Löwdin's method, and our own script averages over energy, so counts and shares are approximate.", "A shell's centre is the mean energy of the middle 80% of its filled states, over all its element's atoms, and its marks are the means around their 10% and 90% points. Its count includes its share of the bonds, so a formally empty shell has one too.", "What a shell has below the lowest energy that is counted, as in the 2s bands of N, O and F, is left out, so its count can be short.", "Energies are from the valence-band top, and states are counted down to −12 eV. A shell may have gaps between its marks, so its centre is a mean and needn't be a level. Weight in a distant band can pull a mark far out, and the centre too.", "The shares of the highest filled and the lowest empty state are means over any states that are degenerate with them. Those within 0.3 eV can differ, since a flatter band nearby can outweigh that state.", "The rest of the states lies in shells that aren't named, such as most elements' outer s, or in no orbital, as between the atoms. Most metals' empty p shells aren't projected on, so their neighbours' counts and shares take in part of that weight.", "The remaining notes are on the crystal's structure and ground state.", "Without a U, the gap in r²SCAN+rVV10 of a compound with moments on an open d shell can be several times too narrow.", "r²SCAN+rVV10 can choose the wrong magnetic order, or give one to a crystal that really has none."], "caution": "The crystal's structure or ground state is in some doubt; see the notes after the results.", "values": {"filled_shells": {"Co 3d": {"electrons_per_atom": 7.2, "centre_eV": -1.84, "lower_mark_eV": -4.9, "upper_mark_eV": -0.1}, "C 2p": {"electrons_per_atom": 2.6, "centre_eV": -5.5, "lower_mark_eV": -9.6, "upper_mark_eV": -2.0}, "O 2p": {"electrons_per_atom": 4.7, "centre_eV": -4.26, "lower_mark_eV": -8.6, "upper_mark_eV": -1.7}, "N 2p": {"electrons_per_atom": 3.4, "centre_eV": -4.77, "lower_mark_eV": -9.7, "upper_mark_eV": -1.6}, "H 1s": {"electrons_per_atom": 0.6, "centre_eV": -6.07, "lower_mark_eV": -9.7, "upper_mark_eV": -3.3}, "S 3p": {"electrons_per_atom": 3.7, "centre_eV": -4.53, "lower_mark_eV": -8.3, "upper_mark_eV": -2.2}, "Cl 3p": {"electrons_per_atom": 1.4, "centre_eV": -8.63, "lower_mark_eV": -9.1, "upper_mark_eV": -6.8}}, "shares_within_0.3_eV_of_the_valence_band_top_percent": {"Co 3d": 74, "N 2p": 12, "C 2p": 5, "O 2p": 2, "S 3p": 1, "H 1s": 1, "the rest": 5}, "shares_within_0.3_eV_of_the_conduction_band_bottom_percent": {"C 2p": 45, "Co 3d": 27, "N 2p": 15, "S 3p": 10, "the rest": 3}, "shares_of_the_highest_filled_state_percent": {"Co 3d": 82, "C 2p": 8, "O 2p": 6, "S 3p": 1, "H 1s": 1, "N 2p": 1, "the rest": 1}, "shares_of_the_lowest_empty_state_percent": {"Co 3d": 89, "C 2p": 8, "O 2p": 1, "the rest": 2}, "other_spins_edge_below_the_valence_band_top_eV": 0.16, "other_spins_edge_above_the_conduction_band_bottom_eV": 0.09, "top_and_bottom_have_opposite_spins": false}, "structure": {"cell": {"a": 8.825, "b": 9.45, "c": 9.322, "alpha": 87.61, "beta": 89.32, "gamma": 74.19}, "sites": [["Co", "1a", 0, 0, 0], ["C", "2i", 0.0307, 0.7509, 0.5329], ["C", "2i", 0.0289, 0.4607, 0.2883], ["C", "2i", 0.068, 0.5684, 0.189], ["C", "2i", 0.1114, 0.2306, 0.3939], ["C", "2i", 0.1169, 0.5095, 0.6432], ["C", "2i", 0.1467, 0.6186, 0.552], ["C", "2i", 0.1743, 0.6934, 0.005], ["C", "2i", 0.2369, 0.9623, 0.7448], ["C", "2i", 0.2476, 0.7543, 0.8868], ["C", "2i", 0.2998, 0.0951, 0.0652], ["C", "2i", 0.3642, 0.8867, 0.6636], ["C", "2i", 0.3765, 0.6721, 0.8124], ["C", "2i", 0.4356, 0.7395, 0.6981], ["O", "2i", 0.1763, 0.0403, 0.1273], ["O", "2i", 0.3021, 0.8251, 0.3193], ["O", "2i", 0.4288, 0.1894, 0.6415], ["O", "2i", 0.4851, 0.5943, 0.3654], ["O", "2i", 0.4937, 0.7245, 0.1434], ["N", "2i", 0.0071, 0.2918, 0.8228], ["N", "2i", 0.0544, 0.7792, 0.0732], ["N", "2i", 0.1416, 0.3335, 0.3052], ["N", "2i", 0.1783, 0.8979, 0.8542], ["H", "2i", 0.0506, 0.8379, 0.462], ["H", "2i", 0.2028, 0.4041, 0.6611], ["H", "2i", 0.2047, 0.1287, 0.4067], ["H", "2i", 0.181, 0.0786, 0.7239], ["H", "2i", 0.2252, 0.9573, 0.1939], ["H", "2i", 0.2589, 0.6005, 0.4971], ["H", "2i", 0.2464, 0.1882, -0.0071], ["H", "2i", 0.3805, 0.01, 1.0047], ["H", "2i", 0.363, 0.1318, 0.1496], ["H", "2i", 0.4069, 0.9433, 0.5757], ["H", "2i", 0.4274, 0.5569, 0.8415], ["H", "2i", 0.465, 0.3223, 0.363], ["S", "2i", 0.2233, 0.5144, 0.0694], ["Cl", "2i", 0.4653, 0.7376, 0.2962]], "relaxed_in": "r²SCAN+rVV10", "starting_structure": "a measured one from the Crystallography Open Database"}, "ground_state": {"method": "r²SCAN+rVV10", "program": "our DFT code", "energy_above_hull_meV_per_atom": 493, "magnetic_order": "ferromagnetic", "kind_of_order_is_decided_in_this_method": false}, "notes_on_the_results": {"notes": ["The remaining notes are on the crystal's structure and ground state.", "The magnetic order is undecided, since the lowest states are too close to rank with confidence. The spins lie 8.8 Å or more apart and hardly couple, so they would be paramagnetic at all but the lowest temperatures.", "With one of its ions in another spin state, the crystal lies lower than in the state to which the values belong."]}, "run_times": {"this_property": ["Our DFT code, r²SCAN+rVV10 single point with density of states (73 atoms, 3×3×3 k-mesh, 252-point k-mesh for the density of states, spin-polarised): 13 min on 16 vCPUs (Intel Xeon)."]}}